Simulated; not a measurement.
{"formula": "Ni5AlTe2", "space_group": "I4/mmm", "property": "electric field gradients and quadrupole couplings", "method": {"name": "r²SCAN+rVV10", "program": "our DFT code", "known_error": "In our tests on 74 crystals, none a known magnet or with a U, 83 quadrupole couplings lay typically 10% from the measured ones, but small ones can be far off, and in four salts with nearly degenerate d orbitals Fe's Mössbauer splittings were mostly 1.6 to 3 times too large."}, "notes": ["The gradients are for atoms at rest. Vzz is the tensor's principal value of largest size. A coupling is the size of eQVzz/h, for the isotope's tabulated quadrupole moment Q (Stone, IAEA, INDC(NDS)-0833, 2021). A site's number counts its element's sites in the structure's order.", "Spin–orbit coupling is left out, which can move the gradients at and beside Te. In our tests it moved some heavy elements' by next to nothing, and Bi's in Bi₂Se₃ by over half.", "The gradients are those of the magnetic state, whose order, uneven filling of the orbitals or slight distortion can give a site a gradient or an asymmetry that the structure's symmetry forbids. Where it makes a site's atoms differ, the largest is given. An NQR line leaves out the hyperfine field of that order, which would split it."], "caution": "Some of these results are doubtful; see the notes after them.", "structure": {"cell": {"a": 3.625, "c": 19.541}, "sites": [["Ni", "2a", 0, 0, 0], ["Ni", "8g", 0, 0.5, 0.0859], ["Al", "2b", 0, 0, 0.5], ["Te", "4e", 0, 0, 0.1725]], "relaxed_in": "r²SCAN+rVV10", "starting_structure": "a guess, made by putting other elements into another crystal's structure, and relaxing or resizing it with learned potentials"}, "values": {"sites": {"Ni1": {"Vzz_1e21_V_per_m2": -2.53, "asymmetry": 0.0, "isotope": "61Ni", "quadrupole_coupling_size_MHz": 9.91, "highest_NQR_line_MHz": 4.95}, "Ni2": {"Vzz_1e21_V_per_m2": 1.7, "asymmetry": 0.88, "isotope": "61Ni", "quadrupole_coupling_size_MHz": 6.65, "highest_NQR_line_MHz": 3.73}, "Al": {"Vzz_1e21_V_per_m2": -0.39, "asymmetry": 0.0, "Vzz_axis": "along c", "isotope": "27Al", "quadrupole_coupling_size_MHz": 1.39, "highest_NQR_line_MHz": 0.417}, "Te": {"Vzz_1e21_V_per_m2": -13.3, "asymmetry": 0.0}}}, "ground_state": {"method": "r²SCAN+rVV10", "program": "our DFT code", "energy_above_hull_meV_per_atom": 0, "magnetic_order": "antiferromagnetic", "kind_of_order_is_decided_in_this_method": false}, "notes_on_the_results": {"notes": ["By Löwdin's projections, Al's p orbital along the axis of Vzz holds 0.91 electrons, and the two across it 0.86 each on average. These counts move charge from anions to cations, so they compare only between sites with like neighbours, and to about 0.03 electron. In our tests an imbalance of under 0.2 electron followed the gradient poorly.", "The gradient at Ni1 and Ni2 is less sure than the known error says. In our repeats of gradients over 0.3 × 10²¹ V/m² that passed our other checks, our DFT code's and VASP's sizes differed by over a quarter at 17 of 48 sites of Ni and 12 of 44 of Ir, against 4% of all others.", "At Ni1, Ni2 and Te, a coarser mesh of k-points may change the gradient by up to a quarter, or by 0.04 × 10²¹ V/m² where it is small.", "Where the asymmetry is near 1, Vzz's sign and axis say little.", "The remaining notes are on the crystal's structure and ground state.", "The magnetic order is undecided, since the lowest states are too close to rank with confidence. Only some starts reach its moments, and DFT often gives such a metal moments that the real one lacks, so this one's may not be real."]}, "run_times": {"this_property": ["Our DFT code, r²SCAN+rVV10 single point with electric field gradients, 2 runs (8 atoms, spin-polarised): 70 s (1,600 k-points) and 1.7 min (3,125 k-points) on 16 vCPUs (AMD EPYC).", "Our DFT code, r²SCAN+rVV10 single point (8 atoms, 675 k-points, spin-polarised): 60 s on 16 vCPUs (AMD EPYC).", "Together these used 62 vCPU-minutes."]}}